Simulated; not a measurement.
{"formula": "Rb2ReO2F4", "space_group": "C2/m", "property": "magnetic ground state among collinear orders", "method": {"name": "r²SCAN", "program": "dft", "known_error": "On insulators without a U in our tests, it told rightly whether a magnet has a net moment or is an antiferromagnet in 124 of 135, missed measured ordered moments by 0.4 μB on average, and gave an order to 9 of 22 that really have none. Its competing phases and elements may have used any of our builds. Put on one zero, their energies agreed within 0.13 meV per atom in nine of ten, but about one magnetic run in fifty ended in another state."}, "notes": ["The moments are spins alone, and a site's is that within a sphere whose radius is about 0.4 of its atom's shortest bond. That holds only a third to three quarters of a 4d or 5d ion's spin.", "The values with spin–orbit coupling rest on a further run, with no atom moved and the spins started along c. All the others leave it out.", "The magnetic orders were compared without spin–orbit coupling, which is strong on Re, and can change which is lowest."], "caution": "Some of these results are doubtful; see the notes after them.", "structure": {"cell": {"a": 10.334, "b": 6.008, "c": 4.795, "beta": 91.27}, "sites": [["Rb", "4i", 0.3306, 0, 0.6978], ["Re", "2a", 0, 0, 0], ["O", "4i", 0.1417, 0, 0.2137], ["F", "8j", 0.0754, 0.2374, 0.7772]], "relaxed_in": "r²SCAN", "starting_structure": "a calculated one, made by putting other elements into a structure from the Materials Project or the Crystallography Open Database and relaxing it with the learned potential PET-OMat"}, "values": {"magnetic_order": "antiferromagnetic", "kind_of_order_is_decided_in_this_method": true, "net_moment_μB_per_formula_unit": 0.0, "site_moments_μB": {"Re": [0.42, -0.42], "O": [0.04, -0.04], "F": [0.05, -0.05]}, "with_spin_orbit": {"sizes_of_spin_moments_μB": {"Re": 0.42}}, "without_it_on_the_same_k_points": {"sizes_of_spin_moments_μB": {"Re": 0.42}}, "list_of_orders": [{"order": "the ground state's order (spins opposed in none of the Re–Re pairs at 4.80 Å, half at 5.98 Å and all at 6.01 Å)", "energy_meV_per_magnetic_atom": -0.6}, {"order": "spins opposed in all of the Re–Re pairs at 4.80 Å, half at 5.98 Å and all at 6.01 Å", "energy_meV_per_magnetic_atom": -0.5}, {"order": "parallel spins", "energy_meV_per_magnetic_atom": 0}, {"order": "spins opposed in none of the Re–Re pairs at 4.80 Å, all at 5.98 Å and none at 6.01 Å", "energy_meV_per_magnetic_atom": 0.0}]}, "ground_state": {"method": "r²SCAN", "program": "dft", "energy_above_hull_meV_per_atom": 35}, "notes_on_the_results": {"notes": ["By their coarse meshes of k-points, the list's energies can be several meV off.", "The lowest orders that were compared lie within 1 meV per magnetic atom of each other, so in this method the crystal would order only below about 10 K, if at all, unless other pairs of spins couple more strongly.", "The crystal lies 35 meV per atom above another structure of this formula, one built by analogy with a form of Rb₂MoO₂F₄, in space group Cmc2_1.", "Spins are parallel out to 4.80 Å, and opposed in half of the Re–Re pairs at 5.98 Å and in all at 6.01 Å. The spins form alternating (110) layers, 5.2 Å apart.", "This is the lowest state found from seven collinear starts. The list's distances and energies, per Re, are from rougher runs with fewer k-points, on the structure relaxed from parallel spins. With the full k-points, and relaxed only where that promised a gain, this state lies 0.6 meV per Re below parallel spins. Relaxing this order promised next to no gain, so its structure is the one to which the parallel start relaxed. The list leaves out further states, from +0.1 up.", "Without a U, the gap in r²SCAN of a compound with moments on an open d shell can be several times too narrow."]}}